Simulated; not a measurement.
{"series": "an interstitial at one place by the interface (at atom Si125) in a stack of Si₀.₇₅Ge₀.₂₅ on Si(001), by its element", "what_changes": "its element", "about": "These values are gathered from the members' own records, and the series may have further members that aren't given here. A pair of members is compared in the methods that have both. The methods disagree on it if two put it in opposite orders, each by more than any stated margin, and it's otherwise too close to tell if one is within that margin. Signs are counted likewise. A percentage is null where the mean size is within the margin. Agreement between methods doesn't show that they're right.", "quantities": [{"quantity": "the formation energy of charge 0, in eV, with atoms exchanged with their elements", "methods_and_checks": ["Plane-wave PAW DFT, with waves that fade out about a cutoff of 510 eV and end at 561, the one k-point (¼, ¼, ¼) and 0.01 eV of Gaussian smearing. The meta-GGA r²SCAN and the screened hybrid HSE06 each relaxed all the atoms, at a fixed lattice. Each cell is a periodic stack of 200 to 350 atoms or so, and a charge's images are corrected for in a model of layered dielectrics. Each charge has the lowest form that a search found near that site with the charge kept at the defect. Where a level lies outside the stack's gap, one of its charges is only metastable, and may lie several eV over a form that gives its carrier to the bands. A layer's band edges are calculated apart, in the same functional on a k-mesh, and lined up by the potential at its inner atoms. They are the bulk material's, and lack a thin layer's confinement, though a monolayer's are those of the lone sheet. A crystal's have r²SCAN's shift from spin–orbit coupling, which nothing else has, and a glass's lie in the tails of its bands. Against 10 measured levels of dangling bonds at Si and SiC under SiO₂, HSE06 was 0.58 eV off on average (28% of the gap). That failed our check, as it did no better between like cases than predicting no change. On Si its +1/0 levels were on average 0.31 eV too low (28%), and its 0/−1 levels 0.13 eV too high (12%). On SiC those of a C adatom over a second-layer C, which may not be the measured centre, were 2.01 eV too high (62%). Against 46 measured levels of main-group defects in bulk crystals, placed in the middle of such stacks' channels, HSE06 gave a value for 43, and was 0.13 eV off on average (7% of the gap). That missed our marks, but beat predicting no change between like cases. Against 24 measured levels of transition metals placed likewise, HSE06 was 0.18 eV off on average (13% of the gap). That passed our check. Against 7 measured valence offsets of heterojunctions, HSE06 was 0.12 eV off on average (23% of their size). That missed our marks, but beat predicting no change between like cases. HSE06's isotropic hyperfine couplings were a median of 22% from 9 measured ones. That missed our marks, but beat predicting no change between like cases."], "members": [{"member": "interstitial B, 0.3 Å into the Si from interface 1, the (001) interface of Si₀.₇₅Ge₀.₂₅ under Si (started beside Si125)", "note": "In HSE06 these atoms have left their sites in the clean stack, by up to 2.0 Å: in charge +1, 0 and −1, Si125. The energies and levels of such a charge include that rearrangement.", "HSE06": 3.94, "HISS": 4.33, "r²SCAN": 3.79}, {"member": "interstitial C, 0.4 Å into the Si from interface 1, the (001) interface of Si₀.₇₅Ge₀.₂₅ under Si (started beside Si125)", "note": "In HSE06's charge −2 the defect's rebonding has left Ge105 short of a bond, about 5 Å away and 1.9 Å into the Si₀.₇₅Ge₀.₂₅ from interface 1, the (001) interface of Si₀.₇₅Ge₀.₂₅ under Si. A carrier on such an atom counts as staying at the defect, but the place given and the model of the images don't follow it there. ", "HSE06": 3.65, "HISS": 3.79, "r²SCAN": 3.48}, {"member": "interstitial Fe, 2.0 Å into the Si from interface 1, the (001) interface of Si₀.₇₅Ge₀.₂₅ under Si (started beside Si125)", "HSE06": 1.6, "HISS": 1.66, "r²SCAN": 1.53}, {"member": "interstitial H, 1.3 Å into the Si from interface 1, the (001) interface of Si₀.₇₅Ge₀.₂₅ under Si (started beside Si125)", "HSE06": 1.78, "HISS": 1.85, "r²SCAN": 1.67}, {"member": "interstitial N, 0.4 Å into the Si from interface 1, the (001) interface of Si₀.₇₅Ge₀.₂₅ under Si (started beside Si125)", "HSE06": 1.36, "HISS": 1.35, "r²SCAN": 1.15}, {"member": "interstitial Ni, 1.4 Å into the Si from interface 1, the (001) interface of Si₀.₇₅Ge₀.₂₅ under Si (started beside Si125)", "HSE06": 0.61, "HISS": 0.76, "r²SCAN": 0.74}, {"member": "interstitial O, 1.2 Å into the Si from interface 1, the (001) interface of Si₀.₇₅Ge₀.₂₅ under Si (started beside Si125)", "HSE06": -2.64, "HISS": -2.91, "r²SCAN": -2.78}, {"member": "interstitial Ti, 2.0 Å into the Si from interface 1, the (001) interface of Si₀.₇₅Ge₀.₂₅ under Si (started beside Si125)", "HSE06": 1.47, "r²SCAN": 1.44}], "agreement": {"margin": 0.05, "all methods": {"on_each_member's_sign": {"agree": 8, "disagree": 0}, "on_each_pair's_order": {"agree": 28, "disagree": 0}}, "r²SCAN against HSE06": {"on_each_member's_sign": {"agree": 8, "disagree": 0}, "on_each_pair's_order": {"agree": 28, "disagree": 0}, "mean_difference": -0.0937, "mean_absolute_difference_as_percent_of_the_mean_size": 5.9, "mean_absolute_difference_in_changes_between_members_as_percent_of_their_mean_size": 5.3}, "HISS against HSE06": {"on_each_member's_sign": {"agree": 7, "disagree": 0}, "on_each_pair's_order": {"agree": 21, "disagree": 0}, "mean_difference": 0.0757, "mean_absolute_difference_as_percent_of_the_mean_size": 7.0, "mean_absolute_difference_in_changes_between_members_as_percent_of_their_mean_size": 9.1}}}, {"quantity": "the formation energy of charge −1, in eV, with atoms exchanged with their elements and the Fermi level at the valence edge of Si₀.₇₅Ge₀.₂₅", "methods_and_checks": ["Plane-wave PAW DFT, with waves that fade out about a cutoff of 510 eV and end at 561, the one k-point (¼, ¼, ¼) and 0.01 eV of Gaussian smearing. The meta-GGA r²SCAN and the screened hybrid HSE06 each relaxed all the atoms, at a fixed lattice. Each cell is a periodic stack of 200 to 350 atoms or so, and a charge's images are corrected for in a model of layered dielectrics. Each charge has the lowest form that a search found near that site with the charge kept at the defect. Where a level lies outside the stack's gap, one of its charges is only metastable, and may lie several eV over a form that gives its carrier to the bands. A layer's band edges are calculated apart, in the same functional on a k-mesh, and lined up by the potential at its inner atoms. They are the bulk material's, and lack a thin layer's confinement, though a monolayer's are those of the lone sheet. A crystal's have r²SCAN's shift from spin–orbit coupling, which nothing else has, and a glass's lie in the tails of its bands. Against 10 measured levels of dangling bonds at Si and SiC under SiO₂, HSE06 was 0.58 eV off on average (28% of the gap). That failed our check, as it did no better between like cases than predicting no change. On Si its +1/0 levels were on average 0.31 eV too low (28%), and its 0/−1 levels 0.13 eV too high (12%). On SiC those of a C adatom over a second-layer C, which may not be the measured centre, were 2.01 eV too high (62%). Against 46 measured levels of main-group defects in bulk crystals, placed in the middle of such stacks' channels, HSE06 gave a value for 43, and was 0.13 eV off on average (7% of the gap). That missed our marks, but beat predicting no change between like cases. Against 24 measured levels of transition metals placed likewise, HSE06 was 0.18 eV off on average (13% of the gap). That passed our check. Against 7 measured valence offsets of heterojunctions, HSE06 was 0.12 eV off on average (23% of their size). That missed our marks, but beat predicting no change between like cases. HSE06's isotropic hyperfine couplings were a median of 22% from 9 measured ones. That missed our marks, but beat predicting no change between like cases."], "members": [{"member": "interstitial B, 0.3 Å into the Si from interface 1, the (001) interface of Si₀.₇₅Ge₀.₂₅ under Si (started beside Si125)", "note": "In HSE06 these atoms have left their sites in the clean stack, by up to 2.0 Å: in charge +1, 0 and −1, Si125. The energies and levels of such a charge include that rearrangement.", "HSE06": 4.41, "HISS": 5.01, "r²SCAN": 4.08}, {"member": "interstitial C, 0.4 Å into the Si from interface 1, the (001) interface of Si₀.₇₅Ge₀.₂₅ under Si (started beside Si125)", "note": "In HSE06's charge −2 the defect's rebonding has left Ge105 short of a bond, about 5 Å away and 1.9 Å into the Si₀.₇₅Ge₀.₂₅ from interface 1, the (001) interface of Si₀.₇₅Ge₀.₂₅ under Si. A carrier on such an atom counts as staying at the defect, but the place given and the model of the images don't follow it there. ", "HSE06": 4.37, "HISS": 4.74, "r²SCAN": 3.91}, {"member": "interstitial Cl, 2.0 Å into the Si from interface 1, the (001) interface of Si₀.₇₅Ge₀.₂₅ under Si (started beside Si125)", "HSE06": 3.92, "HISS": 4.29, "r²SCAN": 3.73}, {"member": "interstitial F, 2.0 Å into the Si from interface 1, the (001) interface of Si₀.₇₅Ge₀.₂₅ under Si (started beside Si125)", "HSE06": -0.99, "HISS": -0.9, "r²SCAN": -1.35}, {"member": "interstitial H, 1.9 Å into the Si from interface 1, the (001) interface of Si₀.₇₅Ge₀.₂₅ under Si (started beside Si125)", "HSE06": 2.15, "HISS": 2.5, "r²SCAN": 1.91}, {"member": "interstitial N, 0.9 Å into the Si from interface 1, the (001) interface of Si₀.₇₅Ge₀.₂₅ under Si (started beside Si125)", "HSE06": 1.97, "HISS": 2.12, "r²SCAN": 1.48}], "agreement": {"margin": 0.05, "all methods": {"on_each_member's_sign": {"agree": 6, "disagree": 0}, "on_each_pair's_order": {"agree": 14, "disagree": 0, "too_close_to_tell": 1}}, "HISS against HSE06": {"on_each_member's_sign": {"agree": 6, "disagree": 0}, "on_each_pair's_order": {"agree": 14, "disagree": 0, "too_close_to_tell": 1}, "mean_difference": 0.322, "mean_absolute_difference_as_percent_of_the_mean_size": 10.8, "mean_absolute_difference_in_changes_between_members_as_percent_of_their_mean_size": 9.0}, "r²SCAN against HSE06": {"on_each_member's_sign": {"agree": 6, "disagree": 0}, "on_each_pair's_order": {"agree": 14, "disagree": 0, "too_close_to_tell": 1}, "mean_difference": -0.345, "mean_absolute_difference_as_percent_of_the_mean_size": 11.6, "mean_absolute_difference_in_changes_between_members_as_percent_of_their_mean_size": 6.1}}}, {"quantity": "the formation energy of charge +1, in eV, with atoms exchanged with their elements and the Fermi level at the valence edge of Si₀.₇₅Ge₀.₂₅", "methods_and_checks": ["Plane-wave PAW DFT, with waves that fade out about a cutoff of 510 eV and end at 561, the one k-point (¼, ¼, ¼) and 0.01 eV of Gaussian smearing. The meta-GGA r²SCAN and the screened hybrid HSE06 each relaxed all the atoms, at a fixed lattice. Each cell is a periodic stack of 200 to 350 atoms or so, and a charge's images are corrected for in a model of layered dielectrics. Each charge has the lowest form that a search found near that site with the charge kept at the defect. Where a level lies outside the stack's gap, one of its charges is only metastable, and may lie several eV over a form that gives its carrier to the bands. A layer's band edges are calculated apart, in the same functional on a k-mesh, and lined up by the potential at its inner atoms. They are the bulk material's, and lack a thin layer's confinement, though a monolayer's are those of the lone sheet. A crystal's have r²SCAN's shift from spin–orbit coupling, which nothing else has, and a glass's lie in the tails of its bands. Against 10 measured levels of dangling bonds at Si and SiC under SiO₂, HSE06 was 0.58 eV off on average (28% of the gap). That failed our check, as it did no better between like cases than predicting no change. On Si its +1/0 levels were on average 0.31 eV too low (28%), and its 0/−1 levels 0.13 eV too high (12%). On SiC those of a C adatom over a second-layer C, which may not be the measured centre, were 2.01 eV too high (62%). Against 46 measured levels of main-group defects in bulk crystals, placed in the middle of such stacks' channels, HSE06 gave a value for 43, and was 0.13 eV off on average (7% of the gap). That missed our marks, but beat predicting no change between like cases. Against 24 measured levels of transition metals placed likewise, HSE06 was 0.18 eV off on average (13% of the gap). That passed our check. Against 7 measured valence offsets of heterojunctions, HSE06 was 0.12 eV off on average (23% of their size). That missed our marks, but beat predicting no change between like cases. HSE06's isotropic hyperfine couplings were a median of 22% from 9 measured ones. That missed our marks, but beat predicting no change between like cases."], "members": [{"member": "interstitial B, 0.6 Å into the Si from interface 1, the (001) interface of Si₀.₇₅Ge₀.₂₅ under Si (started beside Si125)", "note": "In HSE06 these atoms have left their sites in the clean stack, by up to 2.0 Å: in charge +1, 0 and −1, Si125. The energies and levels of such a charge include that rearrangement.", "HSE06": 3.3, "HISS": 3.6, "r²SCAN": 3.4}, {"member": "interstitial C, 0.3 Å into the Si from interface 1, the (001) interface of Si₀.₇₅Ge₀.₂₅ under Si (started beside Si125)", "note": "In HSE06's charge −2 the defect's rebonding has left Ge105 short of a bond, about 5 Å away and 1.9 Å into the Si₀.₇₅Ge₀.₂₅ from interface 1, the (001) interface of Si₀.₇₅Ge₀.₂₅ under Si. A carrier on such an atom counts as staying at the defect, but the place given and the model of the images don't follow it there. ", "HSE06": 3.62, "HISS": 3.58, "r²SCAN": 3.62}, {"member": "interstitial Cl, 0.8 Å into the Si from interface 1, the (001) interface of Si₀.₇₅Ge₀.₂₅ under Si (started beside Si125)", "HSE06": 1.59, "HISS": 1.49, "r²SCAN": 1.75}, {"member": "interstitial Cu, 0.7 Å into the Si from interface 1, the (001) interface of Si₀.₇₅Ge₀.₂₅ under Si (started beside Si125)", "HSE06": 1.05, "HISS": 0.99, "r²SCAN": 1.38}, {"member": "interstitial F, 1.3 Å into the Si from interface 1, the (001) interface of Si₀.₇₅Ge₀.₂₅ under Si (started beside Si125)", "HSE06": -2.11, "HISS": -2.47, "r²SCAN": -1.99}, {"member": "interstitial Fe, 0.7 Å into the Si from interface 1, the (001) interface of Si₀.₇₅Ge₀.₂₅ under Si (started beside Si125)", "HSE06": 1.12, "HISS": 0.8, "r²SCAN": 1.62}, {"member": "interstitial H, 1.3 Å into the Si from interface 1, the (001) interface of Si₀.₇₅Ge₀.₂₅ under Si (started beside Si125)", "HSE06": 1.11, "HISS": 0.95, "r²SCAN": 1.3}, {"member": "interstitial N, 0.4 Å into the Si from interface 1, the (001) interface of Si₀.₇₅Ge₀.₂₅ under Si (started beside Si125)", "HSE06": 1.12, "HISS": 0.96, "r²SCAN": 1.14}, {"member": "interstitial Ti, 2.0 Å into the Si from interface 1, the (001) interface of Si₀.₇₅Ge₀.₂₅ under Si (started beside Si125)", "HSE06": 0.71, "HISS": 0.42, "r²SCAN": 1.02}], "agreement": {"margin": 0.05, "all methods": {"on_each_member's_sign": {"agree": 9, "disagree": 0}, "on_each_pair's_order": {"agree": 29, "disagree": 5, "too_close_to_tell": 2}}, "HISS against HSE06": {"on_each_member's_sign": {"agree": 9, "disagree": 0}, "on_each_pair's_order": {"agree": 29, "disagree": 1, "too_close_to_tell": 6}, "mean_difference": -0.132, "mean_absolute_difference_as_percent_of_the_mean_size": 11.4, "mean_absolute_difference_in_changes_between_members_as_percent_of_their_mean_size": 12.6}, "r²SCAN against HSE06": {"on_each_member's_sign": {"agree": 9, "disagree": 0}, "on_each_pair's_order": {"agree": 31, "disagree": 2, "too_close_to_tell": 3}, "mean_difference": 0.192, "mean_absolute_difference_as_percent_of_the_mean_size": 11.0, "mean_absolute_difference_in_changes_between_members_as_percent_of_their_mean_size": 10.8}}}, {"quantity": "the level +1/0, in eV over the valence edge of Si₀.₇₅Ge₀.₂₅", "methods_and_checks": ["Plane-wave PAW DFT, with waves that fade out about a cutoff of 510 eV and end at 561, the one k-point (¼, ¼, ¼) and 0.01 eV of Gaussian smearing. The meta-GGA r²SCAN and the screened hybrid HSE06 each relaxed all the atoms, at a fixed lattice. Each cell is a periodic stack of 200 to 350 atoms or so, and a charge's images are corrected for in a model of layered dielectrics. Each charge has the lowest form that a search found near that site with the charge kept at the defect. Where a level lies outside the stack's gap, one of its charges is only metastable, and may lie several eV over a form that gives its carrier to the bands. A layer's band edges are calculated apart, in the same functional on a k-mesh, and lined up by the potential at its inner atoms. They are the bulk material's, and lack a thin layer's confinement, though a monolayer's are those of the lone sheet. A crystal's have r²SCAN's shift from spin–orbit coupling, which nothing else has, and a glass's lie in the tails of its bands. Against 10 measured levels of dangling bonds at Si and SiC under SiO₂, HSE06 was 0.58 eV off on average (28% of the gap). That failed our check, as it did no better between like cases than predicting no change. On Si its +1/0 levels were on average 0.31 eV too low (28%), and its 0/−1 levels 0.13 eV too high (12%). On SiC those of a C adatom over a second-layer C, which may not be the measured centre, were 2.01 eV too high (62%). Against 46 measured levels of main-group defects in bulk crystals, placed in the middle of such stacks' channels, HSE06 gave a value for 43, and was 0.13 eV off on average (7% of the gap). That missed our marks, but beat predicting no change between like cases. Against 24 measured levels of transition metals placed likewise, HSE06 was 0.18 eV off on average (13% of the gap). That passed our check. Against 7 measured valence offsets of heterojunctions, HSE06 was 0.12 eV off on average (23% of their size). That missed our marks, but beat predicting no change between like cases. HSE06's isotropic hyperfine couplings were a median of 22% from 9 measured ones. That missed our marks, but beat predicting no change between like cases."], "members": [{"member": "interstitial B, in charge +1, 0.6 Å into the Si from interface 1, the (001) interface of Si₀.₇₅Ge₀.₂₅ under Si; in charge 0, 0.3 Å into the Si from interface 1, the (001) interface of Si₀.₇₅Ge₀.₂₅ under Si (started beside Si125)", "note": "In HSE06 these two charges are never the lowest together. In HSE06 these atoms have left their sites in the clean stack, by up to 2.0 Å: in charge +1, 0 and −1, Si125. The energies and levels of such a charge include that rearrangement.", "HSE06": 0.64, "HISS": 0.73, "TASK": 0.47, "r²SCAN": 0.39}, {"member": "interstitial C, in charge +1, 0.3 Å into the Si from interface 1, the (001) interface of Si₀.₇₅Ge₀.₂₅ under Si; in charge 0, 0.4 Å into the Si from interface 1, the (001) interface of Si₀.₇₅Ge₀.₂₅ under Si (started beside Si125)", "note": "In HSE06's charge −2 the defect's rebonding has left Ge105 short of a bond, about 5 Å away and 1.9 Å into the Si₀.₇₅Ge₀.₂₅ from interface 1, the (001) interface of Si₀.₇₅Ge₀.₂₅ under Si. A carrier on such an atom counts as staying at the defect, but the place given and the model of the images don't follow it there. ", "HSE06": 0.03, "HISS": 0.2, "TASK": -0.19, "r²SCAN": -0.14}, {"member": "interstitial Fe, in charge +1, 0.7 Å into the Si from interface 1, the (001) interface of Si₀.₇₅Ge₀.₂₅ under Si; in charge 0, 2.0 Å into the Si from interface 1, the (001) interface of Si₀.₇₅Ge₀.₂₅ under Si (started beside Si125)", "HSE06": 0.48, "HISS": 0.86, "TASK": 0.03, "r²SCAN": -0.09}, {"member": "interstitial H, in charge +1, 1.3 Å into the Si from interface 1, the (001) interface of Si₀.₇₅Ge₀.₂₅ under Si; in charge 0, 1.3 Å into the Si from interface 1, the (001) interface of Si₀.₇₅Ge₀.₂₅ under Si (started beside Si125)", "note": "In HSE06 these two charges are never the lowest together.", "HSE06": 0.67, "HISS": 0.9, "TASK": 0.48, "r²SCAN": 0.37}, {"member": "interstitial N, in charge +1, 0.4 Å into the Si from interface 1, the (001) interface of Si₀.₇₅Ge₀.₂₅ under Si; in charge 0, 0.4 Å into the Si from interface 1, the (001) interface of Si₀.₇₅Ge₀.₂₅ under Si (started beside Si125)", "HSE06": 0.24, "HISS": 0.38, "TASK": 0.05, "r²SCAN": 0.01}, {"member": "interstitial Ti, in charge +1, 2.0 Å into the Si from interface 1, the (001) interface of Si₀.₇₅Ge₀.₂₅ under Si; in charge 0, 2.0 Å into the Si from interface 1, the (001) interface of Si₀.₇₅Ge₀.₂₅ under Si (started beside Si125)", "HSE06": 0.76, "TASK": 0.63, "r²SCAN": 0.42}], "agreement": {"margin": 0.05, "TASK against HSE06": {"on_each_member's_sign": {"agree": 3, "disagree": 0, "too_close_to_tell": 3}, "on_each_pair's_order": {"agree": 13, "disagree": 0, "too_close_to_tell": 2}, "mean_difference": -0.225, "mean_absolute_difference_as_percent_of_the_mean_size": 47.9, "mean_absolute_difference_in_changes_between_members_as_percent_of_their_mean_size": 34.3}, "r²SCAN against HSE06": {"on_each_member's_sign": {"agree": 3, "disagree": 1, "too_close_to_tell": 2}, "on_each_pair's_order": {"agree": 10, "disagree": 1, "too_close_to_tell": 4}, "mean_difference": -0.31, "mean_absolute_difference_as_percent_of_the_mean_size": 66.0, "mean_absolute_difference_in_changes_between_members_as_percent_of_their_mean_size": 46.7}, "HISS against HSE06": {"on_each_member's_sign": {"agree": 4, "disagree": 0, "too_close_to_tell": 1}, "on_each_pair's_order": {"agree": 7, "disagree": 1, "too_close_to_tell": 2}, "mean_difference": 0.202, "mean_absolute_difference_as_percent_of_the_mean_size": 49.0, "mean_absolute_difference_in_changes_between_members_as_percent_of_their_mean_size": 39.9}}}, {"quantity": "the level +1/−1, in eV over the valence edge of Si₀.₇₅Ge₀.₂₅", "methods_and_checks": ["Plane-wave PAW DFT, with waves that fade out about a cutoff of 510 eV and end at 561, the one k-point (¼, ¼, ¼) and 0.01 eV of Gaussian smearing. The meta-GGA r²SCAN and the screened hybrid HSE06 each relaxed all the atoms, at a fixed lattice. Each cell is a periodic stack of 200 to 350 atoms or so, and a charge's images are corrected for in a model of layered dielectrics. Each charge has the lowest form that a search found near that site with the charge kept at the defect. Where a level lies outside the stack's gap, one of its charges is only metastable, and may lie several eV over a form that gives its carrier to the bands. A layer's band edges are calculated apart, in the same functional on a k-mesh, and lined up by the potential at its inner atoms. They are the bulk material's, and lack a thin layer's confinement, though a monolayer's are those of the lone sheet. A crystal's have r²SCAN's shift from spin–orbit coupling, which nothing else has, and a glass's lie in the tails of its bands. Against 10 measured levels of dangling bonds at Si and SiC under SiO₂, HSE06 was 0.58 eV off on average (28% of the gap). That failed our check, as it did no better between like cases than predicting no change. On Si its +1/0 levels were on average 0.31 eV too low (28%), and its 0/−1 levels 0.13 eV too high (12%). On SiC those of a C adatom over a second-layer C, which may not be the measured centre, were 2.01 eV too high (62%). Against 46 measured levels of main-group defects in bulk crystals, placed in the middle of such stacks' channels, HSE06 gave a value for 43, and was 0.13 eV off on average (7% of the gap). That missed our marks, but beat predicting no change between like cases. Against 24 measured levels of transition metals placed likewise, HSE06 was 0.18 eV off on average (13% of the gap). That passed our check. Against 7 measured valence offsets of heterojunctions, HSE06 was 0.12 eV off on average (23% of their size). That missed our marks, but beat predicting no change between like cases. HSE06's isotropic hyperfine couplings were a median of 22% from 9 measured ones. That missed our marks, but beat predicting no change between like cases."], "members": [{"member": "interstitial B, in charge +1, 0.6 Å into the Si from interface 1, the (001) interface of Si₀.₇₅Ge₀.₂₅ under Si; in charge −1, 0.3 Å into the Si from interface 1, the (001) interface of Si₀.₇₅Ge₀.₂₅ under Si (started beside Si125)", "note": "In HSE06 these atoms have left their sites in the clean stack, by up to 2.0 Å: in charge +1, 0 and −1, Si125. The energies and levels of such a charge include that rearrangement.", "HSE06": 0.55, "HISS": 0.7, "TASK": 0.42, "r²SCAN": 0.34}, {"member": "interstitial Cl, in charge +1, 0.8 Å into the Si from interface 1, the (001) interface of Si₀.₇₅Ge₀.₂₅ under Si; in charge −1, 2.0 Å into the Si from interface 1, the (001) interface of Si₀.₇₅Ge₀.₂₅ under Si (started beside Si125)", "HSE06": 1.16, "HISS": 1.4, "TASK": 1.21, "r²SCAN": 0.99}, {"member": "interstitial F, in charge +1, 1.3 Å into the Si from interface 1, the (001) interface of Si₀.₇₅Ge₀.₂₅ under Si; in charge −1, 2.0 Å into the Si from interface 1, the (001) interface of Si₀.₇₅Ge₀.₂₅ under Si (started beside Si125)", "HSE06": 0.56, "HISS": 0.79, "TASK": 0.5, "r²SCAN": 0.32}, {"member": "interstitial H, in charge +1, 1.3 Å into the Si from interface 1, the (001) interface of Si₀.₇₅Ge₀.₂₅ under Si; in charge −1, 1.9 Å into the Si from interface 1, the (001) interface of Si₀.₇₅Ge₀.₂₅ under Si (started beside Si125)", "HSE06": 0.52, "HISS": 0.77, "TASK": 0.4, "r²SCAN": 0.31}], "agreement": {"margin": 0.05, "HISS against HSE06": {"on_each_member's_sign": {"agree": 4, "disagree": 0}, "on_each_pair's_order": {"agree": 3, "disagree": 0, "too_close_to_tell": 3}, "mean_difference": 0.217, "mean_absolute_difference_as_percent_of_the_mean_size": 31.2, "mean_absolute_difference_in_changes_between_members_as_percent_of_their_mean_size": 16.1}, "TASK against HSE06": {"on_each_member's_sign": {"agree": 4, "disagree": 0}, "on_each_pair's_order": {"agree": 3, "disagree": 0, "too_close_to_tell": 3}, "mean_difference": -0.065, "mean_absolute_difference_as_percent_of_the_mean_size": 12.9, "mean_absolute_difference_in_changes_between_members_as_percent_of_their_mean_size": 31.1}, "r²SCAN against HSE06": {"on_each_member's_sign": {"agree": 4, "disagree": 0}, "on_each_pair's_order": {"agree": 3, "disagree": 0, "too_close_to_tell": 3}, "mean_difference": -0.208, "mean_absolute_difference_as_percent_of_the_mean_size": 29.7, "mean_absolute_difference_in_changes_between_members_as_percent_of_their_mean_size": 10.9}}}, {"quantity": "the level 0/−1, in eV over the valence edge of Si₀.₇₅Ge₀.₂₅", "methods_and_checks": ["Plane-wave PAW DFT, with waves that fade out about a cutoff of 510 eV and end at 561, the one k-point (¼, ¼, ¼) and 0.01 eV of Gaussian smearing. The meta-GGA r²SCAN and the screened hybrid HSE06 each relaxed all the atoms, at a fixed lattice. Each cell is a periodic stack of 200 to 350 atoms or so, and a charge's images are corrected for in a model of layered dielectrics. Each charge has the lowest form that a search found near that site with the charge kept at the defect. Where a level lies outside the stack's gap, one of its charges is only metastable, and may lie several eV over a form that gives its carrier to the bands. A layer's band edges are calculated apart, in the same functional on a k-mesh, and lined up by the potential at its inner atoms. They are the bulk material's, and lack a thin layer's confinement, though a monolayer's are those of the lone sheet. A crystal's have r²SCAN's shift from spin–orbit coupling, which nothing else has, and a glass's lie in the tails of its bands. Against 10 measured levels of dangling bonds at Si and SiC under SiO₂, HSE06 was 0.58 eV off on average (28% of the gap). That failed our check, as it did no better between like cases than predicting no change. On Si its +1/0 levels were on average 0.31 eV too low (28%), and its 0/−1 levels 0.13 eV too high (12%). On SiC those of a C adatom over a second-layer C, which may not be the measured centre, were 2.01 eV too high (62%). Against 46 measured levels of main-group defects in bulk crystals, placed in the middle of such stacks' channels, HSE06 gave a value for 43, and was 0.13 eV off on average (7% of the gap). That missed our marks, but beat predicting no change between like cases. Against 24 measured levels of transition metals placed likewise, HSE06 was 0.18 eV off on average (13% of the gap). That passed our check. Against 7 measured valence offsets of heterojunctions, HSE06 was 0.12 eV off on average (23% of their size). That missed our marks, but beat predicting no change between like cases. HSE06's isotropic hyperfine couplings were a median of 22% from 9 measured ones. That missed our marks, but beat predicting no change between like cases."], "members": [{"member": "interstitial B, in charge 0, 0.3 Å into the Si from interface 1, the (001) interface of Si₀.₇₅Ge₀.₂₅ under Si; in charge −1, 0.3 Å into the Si from interface 1, the (001) interface of Si₀.₇₅Ge₀.₂₅ under Si (started beside Si125)", "note": "In HSE06 these two charges are never the lowest together. In HSE06 these atoms have left their sites in the clean stack, by up to 2.0 Å: in charge +1, 0 and −1, Si125. The energies and levels of such a charge include that rearrangement.", "HSE06": 0.47, "HISS": 0.68, "TASK": 0.36, "r²SCAN": 0.29}, {"member": "interstitial C, in charge 0, 0.4 Å into the Si from interface 1, the (001) interface of Si₀.₇₅Ge₀.₂₅ under Si; in charge −1, 0.4 Å into the Si from interface 1, the (001) interface of Si₀.₇₅Ge₀.₂₅ under Si (started beside Si125)", "note": "In HSE06's charge −2 the defect's rebonding has left Ge105 short of a bond, about 5 Å away and 1.9 Å into the Si₀.₇₅Ge₀.₂₅ from interface 1, the (001) interface of Si₀.₇₅Ge₀.₂₅ under Si. A carrier on such an atom counts as staying at the defect, but the place given and the model of the images don't follow it there. ", "HSE06": 0.72, "HISS": 0.96, "TASK": 0.59, "r²SCAN": 0.43}, {"member": "interstitial H, in charge 0, 1.3 Å into the Si from interface 1, the (001) interface of Si₀.₇₅Ge₀.₂₅ under Si; in charge −1, 1.9 Å into the Si from interface 1, the (001) interface of Si₀.₇₅Ge₀.₂₅ under Si (started beside Si125)", "note": "In HSE06 these two charges are never the lowest together.", "HSE06": 0.37, "HISS": 0.64, "TASK": 0.33, "r²SCAN": 0.24}, {"member": "interstitial N, in charge 0, 0.4 Å into the Si from interface 1, the (001) interface of Si₀.₇₅Ge₀.₂₅ under Si; in charge −1, 0.9 Å into the Si from interface 1, the (001) interface of Si₀.₇₅Ge₀.₂₅ under Si (started beside Si125)", "HSE06": 0.6, "HISS": 0.77, "TASK": 0.31, "r²SCAN": 0.34}], "agreement": {"margin": 0.05, "HISS against HSE06": {"on_each_member's_sign": {"agree": 4, "disagree": 0}, "on_each_pair's_order": {"agree": 5, "disagree": 0, "too_close_to_tell": 1}, "mean_difference": 0.223, "mean_absolute_difference_as_percent_of_the_mean_size": 41.2, "mean_absolute_difference_in_changes_between_members_as_percent_of_their_mean_size": 28.0}, "TASK against HSE06": {"on_each_member's_sign": {"agree": 4, "disagree": 0}, "on_each_pair's_order": {"agree": 3, "disagree": 0, "too_close_to_tell": 3}, "mean_difference": -0.142, "mean_absolute_difference_as_percent_of_the_mean_size": 26.4, "mean_absolute_difference_in_changes_between_members_as_percent_of_their_mean_size": 65.3}, "r²SCAN against HSE06": {"on_each_member's_sign": {"agree": 4, "disagree": 0}, "on_each_pair's_order": {"agree": 4, "disagree": 0, "too_close_to_tell": 2}, "mean_difference": -0.215, "mean_absolute_difference_as_percent_of_the_mean_size": 39.8, "mean_absolute_difference_in_changes_between_members_as_percent_of_their_mean_size": 47.5}}}]}